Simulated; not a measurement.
{"formula": "Cu3Mg(OH)6Cl2", "space_group": "P-3m1", "property": "sound speeds, the Debye temperature, and rough estimates of the thermal conductivity", "method": {"name": "Christoffel's equation for sound, starting from the crystal as relaxed in revTPSS", "program": "VASP 6.6.1", "run_in": "revTPSS", "by_quantity": ["Debye temperature, longitudinal speed of sound, transverse speed of sound: revTPSS, from the elastic constants"], "in_general": "The elastic constants, from strained cells in the ground state's own method, give the speeds and the Debye temperature. Cahill's model gives the conductivity of a glass, and Slack's formula a rough one for the crystal, with no scattering calculated and the anharmonicity guessed from Poisson's ratio. In our test on 51 measured crystals, with r²SCAN's elastic constants, Slack's was typically off by a factor of 2.6, either way. The ground state's own program gives the stresses. Our own scripts fit the elastic constants to them, and apply the published formulas.", "caveats": ["revTPSS has no long-range dispersion forces, so any speed that rests on contacts between neutral layers, chains or molecules is unsure."]}, "notes": ["revTPSS has no long-range dispersion forces, so any speed that rests on contacts between neutral layers, chains or molecules is unsure."], "values": {"longitudinal_sound_speed_of_a_polycrystal_in_km/s": 4.93, "shear_sound_speed_of_a_polycrystal_in_km/s": 2.8, "Debye_mean_of_the_sound_speeds_in_km/s": 3.08, "highest_sound_speed_in_any_direction_in_km/s": 5.54, "lowest_sound_speed_in_any_direction_in_km/s": 2.42, "acoustic_impedance_of_a_polycrystal_in_MRayl": 16.3, "Debye_temperature_from_the_elastic_constants_in_K": 414, "least_lattice_thermal_conductivity_at_300_K_by_Cahill's_model_in_W/(m_K)": 1.06, "lattice_thermal_conductivity_at_300_K_by_Slack's_formula_in_W/(m_K)": 2.1}, "structure": {"cell": {"a": 6.234, "c": 5.803}, "sites": [["Cu", "3e", 0.5, 0, 0], ["Mg", "1a", 0, 0, 0], ["O", "6i", 0.1751, 0.8249, 0.1571], ["H", "6i", 0.2007, 0.7993, 0.3195], ["Cl", "2d", "1/3", "2/3", 0.626]], "relaxed_in": "revTPSS", "starting_structure": "a measured one from the Crystallography Open Database"}, "notes_on_the_results": {"notes": ["Sound, from the elastic constants by VASP's revTPSS: in a polycrystal 4.93 km/s lengthwise and 2.80 in shear, from a bulk modulus of 45.7 GPa, a shear modulus of 25.8 GPa and a density of 3.30 g/cm³. Its acoustic impedance is 16.3 MRayl.", "The three waves' speeds in km/s are 5.54, 3.19 and 2.42 along a; 4.38, 2.42 and 2.42 along c. Over all directions they range from 2.42 to 5.54.", "Debye temperature: 414 K, from a mean speed of 3.08 km/s, which is over the single crystal's directions and weights the slowest waves most.", "Cahill's model gives 1.06 W/(m K) at 300 K for the conductivity that its lattice would have as a glass, which is roughly the least that it could have.", "Slack's formula gives 2.1 W/(m K) at 300 K, for 18 atoms in the primitive cell and a Grüneisen parameter of 1.56, which is only guessed from Poisson's ratio, 0.26. No scattering of phonons was calculated."]}, "run_times": {"this_calculation": ["The learned potential PET-OMat, finite-difference Hessian to precondition DFT's relaxation, 5 runs (18 atoms): 11 to 12 s each on 4 vCPUs (AMD EPYC), summing to 59 s.", "VASP, revTPSS relaxation in a fixed cell for the elastic constants, 4 runs (18 atoms, 336 k-points, spin-polarised): from 12 min (4 steps) to 64 min (3 steps) on 32 vCPUs (AMD EPYC), summing to 1.9 h.", "VASP, revTPSS relaxation in a fixed cell for the elastic constants (18 atoms, 336 k-points, spin-polarised, 1 step): 4.0 min on 16 vCPUs (AMD EPYC).", "Together these used 63 vCPU-hours."]}}